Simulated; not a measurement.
{"formula": "ScPSe3S", "space_group": "P-1", "property": "point defect", "of": {"defect": "F on S's site"}, "method": {"name": "HSE06 supercell at one k-point, with the atoms held where r²SCAN+rVV10 left them after a search in PBEsol, and corrected for its size", "program": "VASP 6.6.1, with our DFT code for the band gap and the permittivities, and pydefect 0.10.1 for the correction", "known_error": "Twenty donors' levels were 0.13 eV from measured ones on average, but the eight deeper than 0.1 eV were 0.3 off and the worst 1.2; it binds localised holes less deeply than our study in r²SCAN, by up to 2 eV in the widest gaps."}, "notes": ["Charges from +1 to −1 were calculated, in a supercell of 48 atoms whose images lie 10.5 Å apart. There, at one mean-value k-point, away from Γ, VASP relaxed twelve defect structures with PBEsol, and then, with r²SCAN+rVV10, the best at each charge that the defect held. A relaxation stops, often at its first step in the second functional, once it is predicted to gain under 4 meV more in the first or 8 meV in the second, and that gain is counted. One that runs out of steps may have up to 50 meV left. The size correction (after Kumagai and Oba) uses a static permittivity of 5.7 to 13.4 by axis.", "Only the nearest neighbours are listed, so longer bonds may be left out.", "The remaining notes are on the crystal's structure and ground state.", "The gap in r²SCAN+rVV10 is typically 20 to 30% too narrow, by our tests."], "values": {"host_band_gap_eV": 2.0, "stable_charges": [1, 0, -1], "transition_levels": [{"charges": "+1/0", "above_valence_band_eV": 0.75, "below_conduction_band_eV": 1.25}, {"charges": "0/-1", "above_valence_band_eV": 1.02, "below_conduction_band_eV": 0.99}]}, "structure": {"cell": {"a": 6.499, "b": 6.728, "c": 6.955, "alpha": 84.63, "beta": 89.45, "gamma": 78.54}, "sites": [["Sc", "2i", 0.2114, 0.1869, 0.0653], ["P", "2i", 0.3133, 0.7764, 0.8094], ["Se", "2i", 0.0642, 0.0531, 0.7401], ["Se", "2i", 0.119, 0.5439, 0.787], ["Se", "2i", 0.4127, 0.2636, 0.374], ["S", "2i", 0.4138, 0.7886, 0.0874]], "relaxed_in": "r²SCAN+rVV10", "starting_structure": "a calculated one from the Open Quantum Materials Database"}, "ground_state": {"method": "r²SCAN+rVV10", "program": "our DFT code", "energy_above_hull_meV_per_atom": 5, "magnetic_order": "none"}, "notes_on_the_results": {"notes": ["VASP then ran HSE06 on four of the defect's structures and on the perfect cell, with the atoms held. Those are the states that were stable in r²SCAN or might become so, and the hybrid hasn't tested any other charge. The valence-band top is the perfect cell's highest level, moved by r²SCAN's step from its k-point to the true top, and the gap of 2.0 eV is HSE06's by our DFT code.", "As the Fermi level rises through the gap, the defect's charge goes from +1 to 0, then −1. (+1/0) lies 0.75 eV above the valence-band top and 1.25 eV below the conduction-band bottom. (0/−1) lies 1.02 eV above the valence-band top and 0.99 eV below the conduction-band bottom.", "Counting from the valence-band top, the study from r²SCAN+rVV10's energies, in the same gap, has (+1/0) unsettled at 0.68 eV; (0/−1) at 1.04 eV. That study's energy at a charge of 0 isn't plain r²SCAN's, whose self-interaction tends to spread a carrier. The trapped hole's energy is taken from its orbital, as calculated in the same structure without that carrier.", "At a charge of +1, it has 2 Sc at 2.09 to 2.12 Å, where S had 1 P at 2.06 Å and 2 Sc at 2.68 to 2.73 Å (of which 1 P is now 2.92 Å away), and lies 0.8 Å off the site, and one P atom has moved 0.7 Å away from the defect's site. At a charge of 0, with one unpaired electron and 54% of the atoms' spin on one P and one Se, it has 2 Sc at 2.09 Å, where S had 1 P at 2.06 Å and 2 Sc at 2.68 to 2.73 Å (of which 1 P is now 3.28 Å away), and lies 0.8 Å off the site, and one P atom has moved 1.1 Å away from the defect's site. At a charge of −1, it has 2 Sc at 2.08 Å, where S had 1 P at 2.06 Å and 2 Sc at 2.68 to 2.73 Å (of which 1 P is now 3.57 Å away), and lies 0.7 Å off the site, and one P atom has moved 1.4 Å away from the defect's site.", "With self-interaction taken out, the study in r²SCAN traps a hole 1.04 eV from the valence-band top, at a charge of 0. Methods can differ by half an eV or more on such a carrier, even on one structure."]}, "run_times": {"this_property": ["Our DFT code, r²SCAN single point (12 atoms, 36 k-points): 13 s on 4 vCPUs (AMD EPYC).", "Our DFT code, r²SCAN single point (12 atoms, 144 k-points): 13 s on 16 vCPUs (AMD EPYC).", "Our DFT code, r²SCAN single point with band energies (12 atoms, 36 k-points, bands at 101 k-points): 11 s on 16 vCPUs (AMD EPYC).", "Our DFT code, r²SCAN single point with band energies (12 atoms, 36 k-points, bands at 22 k-points): 18 s on 4 vCPUs (AMD EPYC).", "Our DFT code, HSE06 single point with band energies (12 atoms, 60 k-points, bands at 2 k-points): 2.8 min on 32 vCPUs (Intel Xeon).", "Our DFT code, r²SCAN single point with band energies (12 atoms, 72 k-points, bands at 4 k-points): 15 s on 4 vCPUs (AMD EPYC).", "Our DFT code, r²SCAN DFPT Γ-point phonons, permittivity and Born charges with their ground state (12 atoms, 60 k-points, further k-points of its own for the field's response): 69 s on 16 vCPUs (AMD EPYC).", "pydefect, finite-size charge corrections, 19 runs: 2 to 4 s each on 4 vCPUs (AMD EPYC), summing to 50 s.", "Its runs, timed or not, include those on the perfect crystal, and the semilocal search for the defect's structures."]}}